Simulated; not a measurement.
{"formula": "Cu2ZnSiTeS3", "space_group": "Cm", "property": "point defect", "of": {"defect": "Li on Zn's site"}, "method": {"name": "HSE06 supercell at one k-point, with the atoms held where r²SCAN left them after a search in PBEsol, and corrected for its size", "program": "VASP 6.6.1, with our DFT code for the band gap and the permittivities, and pydefect 0.10.1 for the correction"}, "notes": ["Charges from +1 to −1 were calculated, in a supercell of 48 atoms whose images lie 10.1 Å apart. There, at one mean-value k-point, away from Γ, VASP relaxed eight defect structures with PBEsol, and then, with r²SCAN, the best at each charge that the defect held. A relaxation stops, often at its first step in the second functional, once it is predicted to gain under 4 meV more in the first or 8 meV in the second, and that gain is counted. One that runs out of steps may have up to 50 meV left. The size correction (after Kumagai and Oba) uses a static permittivity of 9.5 to 10.7 by axis.", "Only the nearest neighbours are listed, so longer bonds may be left out.", "The remaining notes are on the crystal's structure and ground state.", "r²SCAN puts Cu's and Ag's filled d levels too high, so such a compound's gap is typically 0.6 to 1.1 eV too narrow, and can close."], "caution": "Some of these results are doubtful; see the notes after them.", "values": {"host_band_gap_eV": 1.85, "stable_charges": [0, -1], "transition_levels": [{"charges": "0/-1", "above_valence_band_eV": null, "below_conduction_band_eV": null}]}, "structure": {"cell": {"a": 7.723, "b": 7.565, "c": 6.612, "beta": 124.77}, "sites": [["Cu", "4b", 0, 0.2187, 0], ["Zn", "2a", 0.4912, 0, 0.46], ["Si", "2a", 0.9632, 0, 0.4617], ["Te", "2a", 0.3554, 0, 0.7403], ["S", "2a", 0.8618, 0, 0.7052], ["S", "4b", 0.3581, 0.2681, 0.2246]], "relaxed_in": "r²SCAN", "starting_structure": "a calculated one from the Open Quantum Materials Database"}, "ground_state": {"method": "r²SCAN", "program": "our DFT code", "energy_above_hull_meV_per_atom": 50, "magnetic_order": "none"}, "notes_on_the_results": {"notes": ["VASP then ran HSE06 on two of the defect's structures and on the perfect cell, with the atoms held. Those are the states that were stable in r²SCAN or might become so, and the hybrid hasn't tested any other charge. The valence-band top is the perfect cell's highest level, moved by r²SCAN's step from its k-point to the true top, and the gap of 1.8 eV is HSE06's by our DFT code. These values leave out spin–orbit coupling, which hardly changes the ground state's gap.", "A carrier is widely spread in the hybrid. In so small a cell its exchange with itself and the size correction then make its level too deep, so that isn't settled. In our tests such acceptors came out 0.15 to 0.35 eV deeper than measured.", "As the Fermi level rises through the gap, the defect's charge goes from 0 to −1. (0/−1) isn't settled, and came out 0.31 eV above the valence-band top and 1.54 eV below the conduction-band bottom. No positive state was found to be stable in the gap.", "Counting from the valence-band top, the study from r²SCAN's energies, in the same gap, has (0/−1) shallow, about 0.11 eV from the valence-band top by a hydrogen-like model.", "At a charge of −1, it has 3 S at 2.41 to 2.44 Å and 1 Te at 2.71 Å, where Zn had 3 S at 2.35 to 2.40 Å and 1 Te at 2.60 Å. At a charge of 0, with one unpaired electron, it has 3 S at 2.41 to 2.44 Å and 1 Te at 2.71 Å, where Zn had 3 S at 2.35 to 2.40 Å and 1 Te at 2.60 Å.", "At a charge of 0 a carrier has a wide orbital, which in so small a cell gains up to 0.14 eV too much by exchange with itself, so it may be bound that much less."], "on_the_method": {"known_error": "Only two deep acceptors' levels were checked, which were 0.06 and 0.13 eV deeper than measured."}}, "run_times": {"this_property": ["Our DFT code, r²SCAN single point (8 atoms, 60 k-points): 8 s on 4 vCPUs (AMD EPYC).", "Our DFT code, HSE06 single point with band energies (8 atoms, 100 k-points, bands at 3 k-points): 75 s on 16 vCPUs (AMD EPYC).", "Our DFT code, r²SCAN single point with band energies (8 atoms, 128 k-points, bands at 4 k-points): 14 s on 4 vCPUs (AMD EPYC).", "Our DFT code, r²SCAN DFPT Γ-point phonons, permittivity and Born charges with their ground state (8 atoms, 128 k-points, further k-points of its own for the field's response): 55 s on 16 vCPUs (AMD EPYC).", "pydefect, finite-size charge corrections, 8 runs: 2 to 4 s each on 4 vCPUs, summing to 18 s.", "Its runs, timed or not, include those on the perfect crystal, and the semilocal search for the defect's structures."]}}